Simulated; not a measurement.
{"formula": "CdCr2S4", "space_group": "Fd-3m", "property": "the electronic and static permittivities, Born charges and optical vibrations at Γ", "method": {"name": "a repeat of the dielectric response, starting from the crystal as relaxed in r²SCAN", "program": "VASP 6.6.1", "the_first_calculation_was_run_in": "r²SCAN, with HSE06's ε∞", "as_run": ["The repeat took the electronic permittivity from our DFT code, so it doesn't test that."], "by_quantity": ["static permittivity: r²SCAN, with HSE06's ε∞; with our DFT code's ε∞"], "the_first_calculation_in_general": "Perturbation theory gives the electronic permittivity and, except in most magnets, the Born charges. Where it can't take the ground state's functional, another stands in. Harmonic vibrations give the ions' part. Against measurements, r²SCAN's electronic permittivity was typically 5% off (HSE06's 2%), at worst 31% high or 66% low, and the top frequency 3%. Across 120 crystals, r²SCAN's static permittivity was typically 4% off below 20, and 21% above. Our DFT code gives the electrons' response and force constants. A repeat uses VASP. Our own scripts take slopes where runs give only forces or Berry phases, impose symmetry and sum rules, find the modes, and apply Gonze and Lee's formulas."}, "notes": ["The repeat took the electronic permittivity from our DFT code, so it doesn't test that."], "structure": {"origin_choice": 2, "cell": {"a": 10.284}, "sites": [["Cd", "8a", 0.125, 0.125, 0.125], ["Cr", "16d", 0.5, 0.5, 0.5], ["S", "32e", 0.2652, 0.2652, 0.2652]], "relaxed_in": "r²SCAN", "starting_structure": "a measured one from the Crystallography Open Database"}, "values": {"static_permittivity": "10.4 (with our DFT code's ε∞)", "lowest_optical_vibration_at_Γ_in_cm⁻¹": 96, "highest_vibration_at_Γ_without_the_longitudinal_shift_in_cm⁻¹": 387, "highest_vibration_at_Γ_with_the_longitudinal_shift_in_cm⁻¹": 387}, "notes_on_the_results": {"notes": ["VASP calculated the Born charges from Berry phases, and the vibrations at Γ from displacements, in r²SCAN, for the crystal as our DFT code relaxed it, in its magnetic order.", "Born charges in e, as means over directions: Cd +2.30, Cr +2.31 (principal values +1.52, +1.52 and +3.91), S −1.73.", "Optical vibrations at Γ, without the longitudinal shift, in cm⁻¹: 96 (×3), 103* (×3), 131 (×3), 208 (×2), 231 (×3), 246* (×3), 251 (×2), 274 (×3), 293 (×2), 295 (×3), 305, 313* (×3), 340 (×3), 367* (×3), 376, 387. Those marked * are infrared-active. The lowest one's kinetic energy is 92% Cd, and the highest one's 100% S. With our DFT code's electronic permittivity, the highest frequency with the field of a long polar wave is 387 cm⁻¹.", "With our DFT code's electronic part, whose mean is 7.31, VASP's charges and vibrations give a static permittivity of 10.4. The polar vibrations' mean frequency, weighted by what each adds and taken over inverse squares, is 186 cm⁻¹."]}, "run_times": {"this_calculation": ["VASP, r²SCAN forces in one displaced cell for Γ phonons, 4 runs (14 atoms, 5×5×5 k-mesh, spin-polarised): 9.1 to 15 min each on 16 vCPUs, summing to 44 min.", "VASP, r²SCAN single point with Berry-phase polarisation, 5 runs (14 atoms, 5×5×5 k-mesh, spin-polarised): 10 to 15 min each on 16 vCPUs (AMD EPYC), summing to 65 min.", "Together these used 29 vCPU-hours."]}}